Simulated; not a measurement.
{"formula": "Sc3Mg3In2", "space_group": "Amm2", "property": "orbital make-up of the electronic states", "method": {"name": "r²SCAN, with Löwdin's projections of the states", "program": "our DFT code", "known_error": "In our tests on 61 crystals, our DFT code and VASP agreed within 0.05 eV on a centre and 1 point on a share nine times in ten, but another choice of orbitals often changes a share by 10 to 60% of itself, and typically moves a centre by 0.1 eV, or by 0.3 for an early metal's d and 0.7 for a metal's p."}, "notes": ["Our DFT code projects the states on free atoms' orbitals, made orthogonal by Löwdin's method, and our own script averages over energy, so counts and shares are approximate.", "A shell's centre is the mean energy of the middle 80% of its filled states, over all its element's atoms, and its marks are the means around their 10% and 90% points. Its count includes its share of the bonds, so a formally empty shell has one too.", "Energies are from the Fermi level, and states are counted down to −17 eV. A shell may have gaps between its marks, so its centre is a mean and needn't be a level. Weight in a distant band can pull a mark far out, and the centre too.", "Densities of states are of both spins, and are converged to about 5%, except beside narrow peaks and in dips. Those at the Fermi level are averaged over about 0.1 eV, so beside a steep edge they take in its tail.", "The rest of the states lies in shells that aren't named, such as most elements' outer s, or in no orbital, as between the atoms. Most metals' empty p shells aren't projected on, so their neighbours' counts and shares take in part of that weight.", "The d shell of Sc is wide enough to take in part of the neighbours' states, so its weight in the filled states and at the Fermi level can be too high.", "These states are calculated without spin–orbit coupling, which would split In 5p."], "caution": "The crystal's structure or ground state is in some doubt; see the notes after the results.", "structure": {"cell": {"a": 5.05, "b": 6.421, "c": 11.128}, "sites": [["Sc", "2a", 0, 0, 0], ["Sc", "4e", 0.5, 0.2515, 0.4155], ["Mg", "2b", 0.5, 0, 0.6616], ["Mg", "4d", 0, 0.2461, 0.747], ["In", "2a", 0, 0, 0.4885], ["In", "2b", 0.5, 0, 0.1643]], "relaxed_in": "r²SCAN", "starting_structure": "a calculated one from the Open Quantum Materials Database"}, "values": {"filled_shells": {"Sc 3d": {"electrons_per_atom": 2.0, "centre_eV": -1.18, "lower_mark_eV": -3.7, "upper_mark_eV": -0.2}, "In 5s": {"electrons_per_atom": 1.4, "centre_eV": -5.82, "lower_mark_eV": -7.3, "upper_mark_eV": -2.8}, "In 5p": {"electrons_per_atom": 3.3, "centre_eV": -2.16, "lower_mark_eV": -4.5, "upper_mark_eV": -0.6}}, "states_at_the_fermi_level_per_eV_per_atom": 0.44, "mean_states_per_eV_per_atom_in_ranges_from_the_fermi_level": {"−1.5 to 0 eV": 0.66, "−0.3 to 0 eV": 0.63, "0 to 0.3 eV": 0.47, "0 to 1.5 eV": 0.84}, "shares_at_the_fermi_level_percent": {"Sc 3d": 66, "In 5p": 15, "In 5s": 1, "the rest": 19}, "states_at_the_fermi_level_per_eV_per_atom_of_its_element": {"Sc 3d": 0.78, "In 5s": 0.013, "In 5p": 0.26}}, "ground_state": {"method": "r²SCAN", "program": "our DFT code", "energy_above_hull_meV_per_atom": 84, "magnetic_order": "antiferromagnetic"}, "notes_on_the_results": {"notes": ["Within 1.5 eV of the Fermi level the density of states, per eV and atom and averaged over about 0.1 eV, is highest (1.06) at +0.75 eV. Within 1.5 eV of the Fermi level it is lowest (0.43) at +0.10 eV.", "The remaining notes are on the crystal's structure and ground state.", "Another structure of this formula, one from OQMD in space group Pm, lies 59 meV per atom below the crystal.", "Only some starts reach its moments, and DFT often gives such a metal moments that the real one lacks, so this one's may not be real."]}, "run_times": {"this_property": ["Our DFT code, r²SCAN single point with density of states (16 atoms, 168 k-points, 780-point k-mesh for the density of states, spin-polarised): 5.0 min on 16 vCPUs (Intel Xeon)."]}}